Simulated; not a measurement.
{"formula": "Ca2Ir2Si2B", "space_group": "C2/m", "property": "orbital make-up of the electronic states", "method": {"name": "r²SCAN, with Löwdin's projections of the states", "program": "our DFT code", "known_error": "In our tests on 61 crystals, our DFT code and VASP agreed within 0.05 eV on a centre and 1 point on a share nine times in ten, but another choice of orbitals often changes a share by 10 to 60% of itself, and typically moves a centre by 0.1 eV, or by 0.3 for an early metal's d and 0.7 for a metal's p."}, "notes": ["Our DFT code projects the states on free atoms' orbitals, made orthogonal by Löwdin's method, and our own script averages over energy, so counts and shares are approximate.", "A shell's centre is the mean energy of the middle 80% of its filled states, over all its element's atoms, and its marks are the means around their 10% and 90% points. Its count includes its share of the bonds, so a formally empty shell has one too.", "Energies are from the Fermi level, and states are counted down to −12 eV, or −17 for Si 3p and B 2p. A shell may have gaps between its marks, so its centre is a mean and needn't be a level. Weight in a distant band can pull a mark far out, and the centre too.", "Densities of states are of both spins, and are converged to about 5%, except beside narrow peaks and in dips. Those at the Fermi level are averaged over about 0.1 eV, so beside a steep edge they take in its tail.", "The rest of the states lies in shells that aren't named, such as most elements' outer s, or in no orbital, as between the atoms. Most metals' empty p shells aren't projected on, so their neighbours' counts and shares take in part of that weight.", "The empty d shell of Ca is projected on for the shares, and not for the counts.", "The d shell of Ca is wide enough to take in part of the neighbours' states, so its weight at the Fermi level can be too high.", "These states are calculated without spin–orbit coupling, which would split Ir 5d."], "values": {"filled_shells": {"Ir 5d": {"electrons_per_atom": 8.1, "centre_eV": -3.9, "lower_mark_eV": -6.2, "upper_mark_eV": -1.8}, "Si 3p": {"electrons_per_atom": 3.1, "centre_eV": -3.71, "lower_mark_eV": -6.5, "upper_mark_eV": -1.0}, "B 2p": {"electrons_per_atom": 2.6, "centre_eV": -3.74, "lower_mark_eV": -5.6, "upper_mark_eV": -1.1}}, "states_at_the_fermi_level_per_eV_per_atom": 0.21, "mean_states_per_eV_per_atom_in_ranges_from_the_fermi_level": {"−1.5 to 0 eV": 0.34, "−0.3 to 0 eV": 0.2, "0 to 0.3 eV": 0.29, "0 to 1.5 eV": 0.34}, "shares_at_the_fermi_level_percent": {"Ca 3d": 27, "Ir 5d": 26, "Si 3p": 19, "B 2p": 10, "the rest": 18}, "states_at_the_fermi_level_per_eV_per_atom_of_its_element": {"Ca 3d": 0.2, "Ir 5d": 0.2, "Si 3p": 0.14, "B 2p": 0.14}}, "structure": {"cell": {"a": 10.811, "b": 4.167, "c": 7.121, "beta": 129.41}, "sites": [["Ca", "4i", 0.4308, 0, 0.1657], ["Ir", "4i", 0.2092, 0, 0.3181], ["Si", "4i", 0.1512, 0, 0.5915], ["B", "2a", 0, 0, 0]], "relaxed_in": "r²SCAN", "starting_structure": "a calculated one from the Alexandria database"}, "ground_state": {"method": "r²SCAN", "program": "our DFT code", "energy_above_hull_meV_per_atom": 0, "magnetic_order": "none"}, "notes_on_the_results": {"notes": ["Within 1.5 eV of the Fermi level the density of states, per eV and atom and averaged over about 0.1 eV, is highest (0.50) at −1.30 eV. Within 1.5 eV of the Fermi level it is lowest (0.20) at −0.15 eV."]}, "run_times": {"this_property": ["Our DFT code, r²SCAN single point with density of states, 2 runs (7 atoms, 10×10×10 k-mesh, 18×18×18 k-mesh for the density of states): 44 to 45 s each on 16 vCPUs (AMD EPYC).", "Of these, the runs added for the analysis of the shells (methods run: r²SCAN) used 12 vCPU-minutes.", "Of these, the runs added for the analysis of the Fermi level (methods run: r²SCAN) used 12 vCPU-minutes.", "A calculation may also rest on runs that weren't added for it."]}}